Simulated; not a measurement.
{"formula": "Sr3Ag7In2", "space_group": "R-3m", "property": "optical response and colour of a metal", "method": {"name": "r²SCAN", "program": "dft", "known_error": "In our tests on 21 metals, its reflectance near 633 nm missed the measured one by 4 percentage points in the median, but by 19 to 28 in copper, TiN and AuAl₂, and in an earlier test by 38 in VN."}, "notes": ["The spectrum is that of independent particles, without local fields or spin–orbit coupling. The free electrons' damping isn't calculated, but taken as 0.1 eV. The transitions between bands are smeared by 0.1 eV, and their lifetimes, which would smooth peaks and dips, are left out.", "A reflectance is a flat surface's at normal incidence, and the colour is that of its mirror reflection in daylight. They and ε are means over polarisations. The film is free-standing and has that mean ε, and the sunlight is AM1.5G. The sphere is far smaller than the wavelength, and a value for a range is a mean over photon energy.", "r²SCAN puts the filled d bands of Ag too high, so any transitions from them begin too low, in a true metal by some tenths of an eV.", "The lowest plasmon is taken as the first energy at which ε₁ rises through zero with an ε₂ under 2, or under 5 if that zero is sharp. The strongest peak of energy loss can lie far higher. Over 8 eV ε₁ often grazes zero, so the plasmon can be many eV wide, and another zero could have counted. Its energy hasn't been tested against measurement."], "structure": {"cell": {"a": 5.911, "c": 28.219}, "sites": [["Sr", "3a", 0, 0, 0], ["Sr", "6c", 0, 0, 0.1422], ["Ag", "3b", 0, 0, 0.5], ["Ag", "18h", 0.167, 0.833, 0.2494], ["In", "6c", 0, 0, 0.3318]], "relaxed_in": "r²SCAN", "starting_structure": "a calculated one from the Alexandria database"}, "values": {"unscreened_plasma_energy_of_free_electrons_eV": 3.49, "polarisation_of_plasmon_and_onset": "none, as they are those of the mean ε", "lowest_plasmon_eV": 8.72, "interband_onset_eV": null, "reflectance_percent": {"450 nm": 70, "550 nm": 74, "633 nm": 77, "650 nm": 77}, "permittivity_at_633_nm": {"ε1": -15, "ε2": 11}, "interband_ε2": {"0.5 eV": 152, "0.75 eV": 67, "1 eV": 39, "1.25 eV": 25, "1.5 eV": 20, "2 eV": 9.9, "3 eV": 3.4, "5 eV": 4.2}, "plasmonic_quality_−ε1/ε2_at_633_nm": 1.4, "colour_CIELAB": {"L*": 89, "a*": 0, "b*": 4, "C*": 4}, "sunlight_absorbed_by_an_opaque_piece_percent": 25, "daylight_through_a_10_nm_film_percent": 38, "width_of_hyperbolic_range_eV": 0.0, "absorption_of_a_small_sphere_in_water_um2_per_um3": {"400 to 700 nm": 32, "700 to 1350 nm": 3.6}, "mean_interband_ε2_from_800_to_2500_nm": 51}, "ground_state": {"method": "r²SCAN", "program": "dft", "energy_above_hull_meV_per_atom": 82, "magnetic_order": "none"}, "notes_on_the_results": {"notes": ["The free electrons' plasma energy is 3.49 eV (3.4 across c and 3.6 along c). The mean ε₁ first rises through zero at 4.42 eV, but with an ε₂ of 3.7 that is too damped to count as a plasmon. With such a loss a zero counts only if its width is under a fifth of its energy, and this one's width is 2.77 eV. The lowest zero that is sharp, or has little loss, is the plasmon at 8.72 eV.", "Up to 8 eV, the mean ε₂ of the transitions between bands has a local peak of 4.4 at 4.8 eV. It is already over 1 at 0.3 eV, the lowest energy that is looked at, so no onset is given. A clear window, in which it stays under 1 just above the plasmon, is looked for only where the plasmon lies under 5 eV.", "At 633 nm, depending on the polarisation, it reflects 75% across c and 80% along c, a contrast of 6 points by the unrounded values.", "Between 0.5 and 5 eV, a small sphere of it in water absorbs with its most prominent peak at 3.28 eV, where its cross-section for each volume is 112 μm² per μm³ and ε is −3.0 + 2.9i for the polarisation that absorbs most. The sphere's plasmon needs ε₁ near −3.5 and a small ε₂.", "From 4.40 eV to 4.76 eV, ε₁ is negative for one polarisation and positive for another. But to count as hyperbolic it has to be larger in size than ε₂ in both, and no such range is 0.05 eV wide. Within that stretch it comes nearest at 4.72 eV, where ε is −0.23 + 4.1i across c and 0.35 + 5.0i along c."]}, "run_times": {"this_property": ["r²SCAN single point with independent-particle optics (12 atoms, 256 k-points, 191 bands, k·p interpolation between the k-points): 1.7 min on 4 vCPUs (AMD EPYC)."]}}